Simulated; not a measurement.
{"formula": "ScAlCO", "space_group": "P6_3mc", "property": "point defect", "of": {"defect": "Sc vacancy"}, "method": {"name": "r²SCAN supercell at one k-point, searched from several starting structures in PBEsol, corrected for its size, and set against HSE06's band edges", "program": "VASP 6.6.1, with our DFT code for the band edges and the permittivity, and pydefect 0.10.1 for the correction", "known_error": "This sort of defect wasn't checked systematically, but donors' levels deeper than 0.1 eV were 0.4 eV from measured ones on average, and anion vacancies' 0.6 eV, and localised holes were up to 0.8 eV too deep; formation energies were 0.5 eV off for Schottky and Frenkel pairs, nearly all in halides, and a like calculation of neutral oxygen vacancies was 0.8 eV off."}, "notes": ["Charges from +3 to −3 were calculated, in a supercell of 72 atoms whose images lie 9.7 Å apart. There, at one mean-value k-point, away from Γ, VASP relaxed 30 defect structures with PBEsol, and then, with r²SCAN, the best at each charge that the defect held. A relaxation stops, often at its first step in the second functional, once it is predicted to gain under 4 meV more in the first or 8 meV in the second, and that gain is counted. One that runs out of steps may have up to 50 meV left. The size correction (after Kumagai and Oba) uses a static permittivity of 13 to 22 by axis.", "At a charge of −1 or above, the vacancy's holes can bond the anions around it in many ways. So further starting structures brought those anions together, or moved one towards the empty site. The most promising new structures, if any, were also relaxed in r²SCAN, and count where it finds them clearly lower. A still lower one isn't ruled out.", "O₂ is taken as no richer than at 1000 K and 1 bar, and all else is at 0 K.", "The remaining notes are on the crystal's structure and ground state.", "The gap in r²SCAN is typically 20 to 30% too narrow, by our tests."], "caution": "Some of these results are doubtful; see the notes after them.", "values": {"host_band_gap_eV": 2.17, "stable_charges": [3, -2, -3], "further_charges_may_be_stable": true, "transition_levels": [{"charges": "+3/-2", "above_valence_band_eV": null, "below_conduction_band_eV": null}, {"charges": "-2/-3", "above_valence_band_eV": null, "below_conduction_band_eV": null}], "formation_energy_with_fermi_level_at_valence_band_top_eV": {"+3": 4.32, "+2": 5.24, "+1": 5.97, "-2": null, "-3": 8.01}, "formation_energy_with_fermi_level_in_mid_gap_eV": 4.75, "growth_for_these_energies": {"favours_the_defect": "most", "chemical_potentials_from_elements_at_0_K_eV": {"Sc": -2.05}, "in_equilibrium_with": ["elemental C", "solid ScAl₃C₃ from the Materials Project", "solid Al₂O₃ from the Materials Project"]}, "opposite_growth": {"chemical_potentials_from_elements_at_0_K_eV": {"Sc": -1.13}, "in_equilibrium_with": ["solid ScAl₃ from the Materials Project", "solid Sc₂CO from our own calculations"], "adds_to_formation_energy_eV": 0.92}, "unpaired_electrons": {"+3": 0, "-2": 1, "-3": 0}, "capture_of_a_carrier": {"charge_before": 3, "captures": "electron", "zero_phonon_line_eV": 1.25, "relaxation_energy_eV": 0.64, "mean_phonon_energy_meV": 46, "huang_rhys_factor": 13.9, "classical_barrier_to_nonradiative_capture_eV": 0.15, "emission_peak_if_radiative_eV": 0.61, "emission_width_at_300_K_eV": 0.48}}, "structure": {"cell": {"a": 3.245, "c": 10.177}, "sites": [["Sc", "2b", "1/3", "2/3", 0], ["Al", "2a", 0, 0, 0.2167], ["C", "2b", "1/3", "2/3", 0.6381], ["O", "2a", 0, 0, 0.3932]], "relaxed_in": "r²SCAN", "starting_structure": "a calculated one from the Materials Project"}, "ground_state": {"method": "r²SCAN", "program": "our DFT code", "energy_above_hull_meV_per_atom": 0, "magnetic_order": "none"}, "notes_on_the_results": {"notes": ["Aligned by the mean electrostatic potential, HSE06's valence-band top lies 0.36 eV below r²SCAN's, and its conduction-band bottom 0.29 eV above r²SCAN's, whose gap is 1.52 eV with the supercell's settings. Unless it is said below, a deep level stays put while those edges move, so its depth changes by that edge's shift.", "The level (+3/−2) isn't settled: at a charge of 0, its hole might trap itself in so polar a crystal, and no distortion that would trap it was calculated. The charge of +3 may not be stable at all, since the state at a charge of 0 may lie lower. At the level (−2/−3) the hole is localised on a single C (one with 3 Al and 2 Sc neighbours), though it is at the point of spreading. Its energy is taken from the orbital that it empties, in the distorted cell with that orbital filled, since r²SCAN would spread it out, and moves with the valence-band top from r²SCAN to HSE06. In our tests holes that spread this far over their neighbours came out 0.2 to 0.3 eV too deep in a cell of the usual size. It isn't clear whether one of its orbitals shifts with a band edge from r²SCAN to HSE06, which leaves its level (−2/−3) unsettled.", "At a charge of −3, its 3 nearest O (at first 2.17 Å away) move about 0.25 Å outwards, and its 3 nearest C (at first 2.34 Å away) move about 0.1 Å outwards. At a charge of +3, one C atom nearby moves 2.4 Å, into the empty site, and then has 2 C at 1.36 Å. At a charge of −2 the defect has the localised hole. 32% of its orbital is on one C, with 24% in all on two more C nearby. The first C's 3 bonds to Al, of 1.96 to 1.98 Å, lengthen by between 0.08 and 0.10 Å, and its 2 bonds to Sc, of 2.31 Å, lengthen by between 0.07 and 0.17 Å.", "At a charge of +1 it or the atoms near it can rearrange, but the best such structure that was found misses being stable by 0.46 eV where it comes nearest: one C atom nearby moves 2.1 Å, and then has 1 C at 1.29 Å.", "At a charge of +3 the defect can capture an electron from the conduction-band bottom, which frees 1.25 eV. The atoms then move, by 2.2 amu^½ Å in mass-weighted distance, and give 0.64 eV to phonons, so the emission peaks at 0.61 eV. Of that relaxation, 0.21 eV is the correction for the cell's size, mostly for the ions' polarisation beyond it. The motion and its forces are only those within the cell. By the forces that set off that motion, the phonons' mean energy is 46 meV, and so the Huang–Rhys factor is 14. That makes the band 0.40 eV wide at half its height in the cold, and 0.48 eV at 300 K. The two states' parabolas cross 0.15 eV up, which is the classical barrier to capture without light. Any error in HSE06's gap passes into these energies. This capture is at the level (+3/+2), 0.92 eV above the valence-band top and 1.25 eV below the conduction-band bottom. That isn't among the levels above, since the state at a charge of +2 misses being stable by 0.32 eV where it comes nearest. In that state, with one unpaired electron and 38% of the atoms' spin on two C, one C atom nearby moves 2.3 Å, into the empty site, and then has 2 C at 1.40 Å. Stiff modes rule the phonons' mean energy, so the Huang–Rhys factor is a lower bound. In our tests in GaN, this method's emission peaks were 0.15 to 0.9 eV too low.", "These further numbers aren't settled. By r²SCAN's own states, at +3, +2, +1, 0, −1, −2 and −3, without the trapped one, (0/−1) lies 0.32 eV inside the valence band, and (+3/−2) lies 0.60 eV above the valence-band top. A carrier in a wide orbital is counted from its band edge there, and moves with it from r²SCAN to HSE06. The energy of so spread a hole depends on the cell. At its one k-point, the perfect crystal's highest filled level lies 0.23 eV below the valence-band top.", "With the Fermi level at the valence-band top, Al on Sc's site and a distant vacancy of Al together cost 0.9 eV less, so there this vacancy may turn into such a pair. A charge of 0 may be stable too, since there is only a bound on its energy.", "These numbers aren't settled, and are only for information. With the Fermi level at the valence-band top, the formation energy came out at 7.13 eV at a charge of −1 and 7.31 eV at −2. Counted from the valence-band top, the runs put the level (+3/−2) at 0.60 eV and the level (−2/−3) at 0.70 eV.", "The size correction reaches 1.7 eV, so the energy at a charge of −3 is less sure. Only the nearest neighbours are listed, so longer bonds may be left out."]}, "run_times": {"this_property": ["Our DFT code, r²SCAN single point (8 atoms, 147 k-points): 4 s on 4 vCPUs (Intel Xeon 6975P-C).", "Our DFT code, HSE06 single point with band energies (8 atoms, 147 k-points, bands at 2 k-points): 23 s on 16 vCPUs (AMD EPYC).", "Our DFT code, r²SCAN single point with band energies (8 atoms, 243 k-points, bands at 4 k-points): 5 s on 4 vCPUs (AMD EPYC).", "Our DFT code, r²SCAN DFPT Γ-point phonons, permittivity and Born charges with their ground state (8 atoms, 243 k-points, 576-point k-mesh for the density and further k-points of its own for the field's response): 21 s on 16 vCPUs (AMD EPYC).", "pydefect, finite-size charge corrections, 40 runs: 2 to 4 s each on 4 vCPUs, summing to 1.8 min.", "Its runs, timed or not, include those on the perfect crystal, and any on an element, but not those behind its hull of competing phases."]}}